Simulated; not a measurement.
{"formula": "La2CoRuO6", "space_group": "P2_1/c", "property": "magnetic ground state among collinear orders", "method": {"name": "r²SCAN+U (U = 2.3 eV on Co)", "program": "dft", "known_error": "On oxides and halides with a U in our tests, it told rightly whether a magnet has a net moment or is an antiferromagnet in 158 of 184, missed measured ordered moments by 0.3 μB on average, and gave an order to 10 of 11 that really have none. Its competing phases and elements may have used any of our builds. Put on one zero, their energies agreed within 0.13 meV per atom in nine of ten, but about one magnetic run in fifty ended in another state."}, "notes": ["The moments are spins alone, and a site's is that within a sphere whose radius is about 0.4 of its atom's shortest bond. That holds only a third to three quarters of a 4d or 5d ion's spin.", "A label such as O1 counts that element's sites, in the structure's order."], "caution": "Some of these results are doubtful; see the notes after them.", "structure": {"cell": {"a": 5.558, "b": 5.769, "c": 9.57, "beta": 125.3}, "sites": [["La", "4e", 0.2661, 0.0538, 0.7495], ["Co", "2a", 0, 0, 0], ["Ru", "2d", 0.5, 0, 0.5], ["O", "4e", 0.1722, 0.02, 0.259], ["O", "4e", 0.25, 0.7028, 0.044], ["O", "4e", 0.3473, 0.2081, 0.0464]], "relaxed_in": "r²SCAN+U (U = 2.3 eV on Co)", "starting_structure": "a calculated one from the Materials Project"}, "values": {"magnetic_order": "antiferromagnetic", "kind_of_order_is_decided_in_this_method": true, "net_moment_μB_per_formula_unit": 0.0, "site_moments_μB": {"Co": [2.58, -2.58], "Ru": [1.11, -1.11], "O1": [0.1, -0.1], "O2": [0.07, -0.07], "O3": [0.06, -0.06]}, "list_of_orders": [{"order": "the ground state's order (spins opposed in all of the Co–Ru pairs at 3.92 Å, none at 4.00 Å, none of the Co–Co pairs at 5.54 Å and all at 5.59 Å)", "energy_meV_per_magnetic_atom": -10.0}, {"order": "spins opposed in half of the Co–Ru pairs at 3.92 Å, none at 4.00 Å, none of the Co–Co pairs at 5.54 Å and half at 5.59 Å", "energy_meV_per_magnetic_atom": -6.8}, {"order": "spins opposed in half of the Co–Ru pairs at 3.92 Å, half at 4.00 Å, all of the Co–Co pairs at 5.54 Å and half at 5.59 Å", "energy_meV_per_magnetic_atom": -6.5}, {"order": "parallel spins", "energy_meV_per_magnetic_atom": 0}, {"order": "Co opposed to Ru (spins opposed in all of the Co–Ru pairs at 3.92 Å, all at 4.00 Å, none of the Co–Co pairs at 5.54 Å and none at 5.59 Å)", "energy_meV_per_magnetic_atom": 5.1}]}, "ground_state": {"method": "r²SCAN+U", "program": "dft", "energy_above_hull_meV_per_atom": 0}, "notes_on_the_results": {"notes": ["By their coarse meshes of k-points, the list's energies can be several meV off.", "Spins are opposed in all of the Co–Ru pairs at 3.90 Å and in none at 4.01 Å. The spins form alternating (001) layers, 3.9 Å apart. The pairs that O bridges at over 140° are Co–O–Ru at 3.90 Å (151°), all opposed; and Co–O–Ru at 4.01 Å (151 to 152°), all parallel.", "This is the lowest state found from 21 collinear starts. The list's distances and energies, per Co or Ru atom, are from rougher runs with fewer k-points, on the structure relaxed from parallel spins. With the two compared states relaxed and with the full k-points, this state lies 11.4 meV per Co or Ru atom below parallel spins. The list leaves out further states, from −5.2 up.", "The electrons with a U may settle in several states, and this is the lowest that a search found in this cell.", "The crystal has moments on Ru, which has no U, and in our tests on such compounds the gap in r²SCAN+U was typically a third of HSE06's.", "The ground state leaves out spin–orbit coupling, which is strong on Ru, and can change or remove the moments, and with them the order and any gap."]}}